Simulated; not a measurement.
{"formula": "DyAu3Al7", "space_group": "R-3c", "property": "optical response and colour of a metal", "method": {"name": "r²SCAN", "program": "our DFT code", "known_error": "In our tests on 21 metals, its reflectance near 633 nm missed the measured one by 4 percentage points in the median, but by 19 to 28 in copper, TiN and AuAl₂, and in an earlier test by 38 in VN."}, "notes": ["The spectrum is that of independent particles, without local fields or spin–orbit coupling. The free electrons' damping isn't calculated, but taken as 0.1 eV. The transitions between bands are smeared by 0.1 eV, and their lifetimes, which would smooth peaks and dips, are left out.", "A reflectance is a flat surface's at normal incidence, and the colour is that of its mirror reflection in daylight. They and ε are means over polarisations. The film is free-standing and has that mean ε, and the sunlight is AM1.5G. The sphere is far smaller than the wavelength, and a value for a range is a mean over photon energy.", "r²SCAN puts the filled d bands of Au too high, so any transitions from them begin too low, in a true metal by some tenths of an eV. The 4f electrons of Dy are held in the core, so every transition from or to them is missing.", "The lowest plasmon is taken as the first energy at which ε₁ rises through zero with an ε₂ under 2, or under 5 if that zero is sharp. The strongest peak of energy loss can lie far higher. Over 8 eV ε₁ often grazes zero, so the plasmon can be many eV wide, and another zero could have counted. Its energy hasn't been tested against measurement.", "The remaining notes are on the crystal's structure and ground state.", "Dy is calculated as trivalent, with its 4f electrons held in the core, so their moment and levels are left out. Its PAW file is pslibrary's, regenerated with an added f projector that was set by agreement with VASP.", "The ground state's values with spin–orbit coupling are our DFT code's without it, plus the changes that VASP finds in r²SCAN, since our DFT code can't add it with our PAW files that hold 4f electrons in the core."], "values": {"unscreened_plasma_energy_of_free_electrons_eV": 3.62, "least_unscreened_plasma_energy_over_polarisations_eV": 2.39, "polarisation_of_plasmon_and_onset": "across c", "lowest_plasmon_eV": 15.62, "interband_onset_eV": null, "reflectance_percent": {"450 nm": 58, "550 nm": 58, "633 nm": 59, "650 nm": 58}, "permittivity_at_633_nm": {"ε1": 7.8, "ε2": 33}, "interband_ε2": {"0.5 eV": 20, "0.75 eV": 18, "1 eV": 25, "1.25 eV": 31, "1.5 eV": 29, "2 eV": 32, "3 eV": 22, "5 eV": 7.0}, "colour_CIELAB": {"L*": 81, "a*": 0, "b*": 0, "C*": 0}, "sunlight_absorbed_by_an_opaque_piece_percent": 43, "daylight_through_a_10_nm_film_percent": 14, "width_of_hyperbolic_range_eV": 0.0, "absorption_of_a_small_sphere_in_water_um2_per_um3": {"400 to 700 nm": 9.8, "700 to 1350 nm": 3.4}, "mean_interband_ε2_from_800_to_2500_nm": 25}, "structure": {"cell": {"a": 8.048, "c": 20.946}, "sites": [["Dy", "6b", 0, 0, 0], ["Au", "18e", 0.3251, 0, 0.25], ["Al", "6a", 0, 0, 0.25], ["Al", "36f", 0.01, 0.205, 0.1371]], "relaxed_in": "r²SCAN", "starting_structure": "a measured one from the Crystallography Open Database"}, "ground_state": {"method": "r²SCAN", "program": "our DFT code", "energy_above_hull_meV_per_atom": 0, "magnetic_order_without_4f_moments": "none"}, "notes_on_the_results": {"notes": ["The free electrons' plasma energy is 3.62 eV (4.1 across c and 2.4 along c). The plasmon is given for light polarised across c, where the crystal conducts best. That polarisation's ε₁ first rises through zero at 0.73 eV, but with an ε₂ of 26 that is too damped to count as a plasmon. The lowest zero that is sharp, or has little loss, is the plasmon at 15.62 eV.", "Up to 8 eV, the mean ε₂ of the transitions between bands has a local peak of 33 at 1.9 eV. For light polarised across c, the ε₂ of the transitions between bands is already over 1 at 0.3 eV, the lowest energy that is looked at, so no onset is given. A clear window, in which it stays under 1 just above the plasmon, is looked for only where the plasmon lies under 5 eV.", "The absorption of a small sphere of it in water has no strong, clear peak between 0.5 and 5 eV, but rises to 63 μm² per μm³ by 5 eV. The sphere's plasmon needs ε₁ near −3.5 and a small ε₂.", "From 2.21 eV to 2.98 eV, ε₁ is negative for one polarisation and positive for another, and that is the widest of several such stretches. But to count as hyperbolic it has to be larger in size than ε₂ in both, and no such range is 0.05 eV wide. Within that stretch it comes nearest at 2.58 eV, where ε is −3.4 + 25i across c and 3.7 + 26i along c."]}, "run_times": {"this_property": ["Our DFT code, r²SCAN single point with independent-particle optics (22 atoms, 196 k-points, 125 empty bands): 13 min on 16 vCPUs (AMD EPYC)."]}}